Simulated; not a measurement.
{"material": "amorphous Ho₀.₈Zr₀.₂O₁.₃₇N₀.₁₅ on GaN", "family": "amorphous insulators on GaN and silicon carbide", "design": {"channel": "GaN", "host": "Ho", "guest": "Zr", "share": 0.2, "nitrogen": 0.1}, "what": "one periodic stack of amorphous Ho₀.₈Zr₀.₂O₁.₃₇N₀.₁₅ and GaN(0001), with two interfaces", "formula": "Ga120Ho33Zr8H18N127O64", "method": "Quenched from the melt with the learned potential PET-MAD, and partly relaxed in r²SCAN (our DFT code) with the channel's inner planes held. The barriers use this stack's line-up, HSE06 edges for the channel, and dielectric-dependent PBE0 edges for the vibrating glass. The channel is two mirrored halves, whose backs are capped with hydrogen and face each other across a gap.", "check_against_measurements": {"summary": "Barriers for holes were compared with 18 photoemission values from three groups, mostly of simple oxides on GaN. A change of insulator within one group's values was 0.63 eV off, against 1.03 eV for predicting no change, but among the metal oxides alone it was hardly better than predicting no change. Barriers for electrons failed the same check (1.6 eV off, no better than no change), and oxynitrides, the interface's own dipole and the other properties are unchecked.", "properties": {"barrier for holes": {"bar": "missed, with an error in a change of 0.63 eV, where 0.5 was allowed and predicting no change gives 1.03", "least_change_taken_as_resolved": "0.65 eV"}}, "failed": {"barrier for electrons": "an error in a change of 1.63 eV, against a bar of 0.50 and 1.60 for predicting no change"}}, "caveats": ["The learned potential treated Ho as Y. DFT has Ho with its 4f shell in the core, so the edges leave out any 4f levels.", "The hybrid's gaps of these glasses can miss those of real films by about 2 eV either way. Silica's is 9.9 eV against a measured 8.9 (Afanas'ev and Stesmans, 2000), and MgO's barriers on GaN are 2.3 eV for holes and 0.1 for electrons, against a measured 1.2 and 2.8 (Supardan and colleagues, 2019)."], "caution": "Some of these results are doubtful; see the notes after them.", "quench_ps": 13.8, "barriers_ev": {"electrons": 1.613, "holes": 0.012}, "r2scan_gap_at_one_k_point_ev": 1.347, "largest_force_left_ev_angstrom": 0.339, "structure_from_learned_potential": {"lattice_angstrom": [[9.567, 5.524, 0.0], [-9.567, 5.524, 0.0], [0.0, 0.0, 45.606]], "sites_fractional": [["Ga", 0.0056, 0.4991, 0.6161], ["Ga", 0.177, 0.8335, 0.6147], ["Ga", 0.0075, 0.0036, 0.6141], ["Ga", 0.181, 0.3322, 0.6174], ["Ga", 0.337, 0.6603, 0.6158], ["Ga", 0.3448, 0.1692, 0.6157], ["Ga", 0.5119, 0.5042, 0.6196], ["Ga", 0.6733, 0.8413, 0.6152], ["Ga", 0.5043, 0.9973, 0.6136], ["Ga", 0.6743, 0.3346, 0.6148], ["Ga", 0.8436, 0.675, 0.6204], ["Ga", 0.8398, 0.17, 0.6044], ["N", 0.1716, 0.6646, 0.6012], ["N", 0.3404, 0.0019, 0.6006], ["N", 0.1766, 0.1668, 0.6009], ["N", 0.3437, 0.4988, 0.6016], ["N", 0.5024, 0.8304, 0.6009], ["N", 0.5085, 0.3367, 0.6018], ["N", 0.6763, 0.6732, 0.6031], ["N", 0.8406, 0.0027, 0.5994], ["N", 0.6703, 0.1664, 0.5997], ["N", 0.8402, 0.504, 0.6025], ["N", 0.0082, 0.8356, 0.602], ["N", 0.0113, 0.3351, 0.6013], ["Ga", 0.1678, 0.6668, 0.5585], ["Ga", 0.3333, 0.0005, 0.5581], ["Ga", 0.1684, 0.1671, 0.5585], ["Ga", 0.3357, 0.5, 0.5592], ["Ga", 0.4997, 0.8319, 0.5583], ["Ga", 0.5004, 0.3345, 0.5589], ["Ga", 0.6677, 0.6662, 0.5599], ["Ga", 0.8338, 0.9973, 0.5565], ["Ga", 0.6644, 0.1669, 0.5566], ["Ga", 0.8345, 0.5018, 0.5594], ["Ga", 0.0002, 0.8323, 0.559], ["Ga", 0.0051, 0.3372, 0.5574], ["N", 0.0, 0.5, 0.5442], ["N", 0.1667, 0.8333, 0.5442], ["N", 0.0, 0.0, 0.5442], ["N", 0.1667, 0.3333, 0.5442], ["N", 0.3333, 0.6667, 0.5442], ["N", 0.3333, 0.1667, 0.5442], ["N", 0.5, 0.5, 0.5442], ["N", 0.6667, 0.8333, 0.5442], ["N", 0.5, 0.0, 0.5442], ["N", 0.6667, 0.3333, 0.5442], ["N", 0.8333, 0.6667, 0.5442], ["N", 0.8333, 0.1667, 0.5442], ["Ga", 0.0, 0.5, 0.5013], ["Ga", 0.1667, 0.8333, 0.5013], ["Ga", 0.0, 0.0, 0.5013], ["Ga", 0.1667, 0.3333, 0.5013], ["Ga", 0.3333, 0.6667, 0.5013], ["Ga", 0.3333, 0.1667, 0.5013], ["Ga", 0.5, 0.5, 0.5013], ["Ga", 0.6667, 0.8333, 0.5013], ["Ga", 0.5, 0.0, 0.5013], ["Ga", 0.6667, 0.3333, 0.5013], ["Ga", 0.8333, 0.6667, 0.5013], ["Ga", 0.8333, 0.1667, 0.5013], ["N", 0.1667, 0.6667, 0.4873], ["N", 0.3333, 1.0, 0.4873], ["N", 0.1667, 0.1667, 0.4873], ["N", 0.3333, 0.5, 0.4873], ["N", 0.5, 0.8333, 0.4873], ["N", 0.5, 0.3333, 0.4873], ["N", 0.6667, 0.6667, 0.4873], ["N", 0.8333, 1.0, 0.4873], ["N", 0.6667, 0.1667, 0.4873], ["N", 0.8333, 0.5, 0.4873], ["N", 0.0, 0.8333, 0.4873], ["N", 1.0, 0.3333, 0.4873], ["Ga", 0.1667, 0.6667, 0.4444], ["Ga", 0.3333, 1.0, 0.4444], ["Ga", 0.1667, 0.1667, 0.4444], ["Ga", 0.3333, 0.5, 0.4444], ["Ga", 0.5, 0.8333, 0.4444], ["Ga", 0.5, 0.3333, 0.4444], ["Ga", 0.6667, 0.6667, 0.4444], ["Ga", 0.8333, 1.0, 0.4444], ["Ga", 0.6667, 0.1667, 0.4444], ["Ga", 0.8333, 0.5, 0.4444], ["Ga", 0.0, 0.8333, 0.4444], ["Ga", 1.0, 0.3333, 0.4444], ["N", 0.0, 0.5, 0.4303], ["N", 0.1667, 0.8333, 0.4303], ["N", 0.0, 0.0, 0.4303], ["N", 0.1667, 0.3333, 0.4303], ["N", 0.3333, 0.6667, 0.4303], ["N", 0.3333, 0.1667, 0.4303], ["N", 0.5, 0.5, 0.4303], ["N", 0.6667, 0.8333, 0.4303], ["N", 0.5, 0.0, 0.4303], ["N", 0.6667, 0.3333, 0.4303], ["N", 0.8333, 0.6667, 0.4303], ["N", 0.8333, 0.1667, 0.4303], ["Ga", 0.0, 0.5, 0.3874], ["Ga", 0.1667, 0.8333, 0.3874], ["Ga", 0.0, 0.0, 0.3874], ["Ga", 0.1667, 0.3333, 0.3874], ["Ga", 0.3333, 0.6667, 0.3874], ["Ga", 0.3333, 0.1667, 0.3874], ["Ga", 0.5, 0.5, 0.3874], ["Ga", 0.6667, 0.8333, 0.3874], ["Ga", 0.5, 0.0, 0.3874], ["Ga", 0.6667, 0.3333, 0.3874], ["Ga", 0.8333, 0.6667, 0.3874], ["Ga", 0.8333, 0.1667, 0.3874], ["N", 0.1667, 0.6667, 0.3734], ["N", 0.3333, 1.0, 0.3734], ["N", 0.1667, 0.1667, 0.3734], ["N", 0.3333, 0.5, 0.3734], ["N", 0.5, 0.8333, 0.3734], ["N", 0.5, 0.3333, 0.3734], ["N", 0.6667, 0.6667, 0.3734], ["N", 0.8333, 1.0, 0.3734], ["N", 0.6667, 0.1667, 0.3734], ["N", 0.8333, 0.5, 0.3734], ["N", 0.0, 0.8333, 0.3734], ["N", 1.0, 0.3333, 0.3734], ["H", 0.3333, 1.0, 0.351], ["H", 0.1667, 0.1667, 0.351], ["H", 0.3333, 0.5, 0.351], ["H", 0.5, 0.8333, 0.351], ["H", 0.6667, 0.6667, 0.351], ["H", 0.6667, 0.1667, 0.351], ["H", 0.8333, 0.5, 0.351], ["H", 0.0, 0.8333, 0.351], ["H", 1.0, 0.3333, 0.351], ["Ga", 0.9993, 0.5006, 0.0006], ["Ga", 0.1659, 0.8363, 0.9968], ["Ga", 0.9899, 0.9969, 0.9988], ["Ga", 0.1649, 0.3331, 0.0075], ["Ga", 0.3282, 0.6693, 0.9993], ["Ga", 0.3345, 0.1666, 0.999], ["Ga", 0.5, 0.4977, 0.9998], ["Ga", 0.664, 0.8317, 0.999], ["Ga", 0.5007, 0.0008, 0.9985], ["Ga", 0.6636, 0.3297, 0.9993], ["Ga", 0.8332, 0.6669, 0.009], ["Ga", 0.829, 0.1627, 0.9997], ["N", 0.1631, 0.6699, 0.0138], ["N", 0.3311, 0.9989, 0.0131], ["N", 0.1636, 0.1634, 0.0128], ["N", 0.3329, 0.5019, 0.0137], ["N", 0.4975, 0.8325, 0.0133], ["N", 0.4969, 0.3316, 0.0144], ["N", 0.6647, 0.666, 0.0149], ["N", 0.8285, 0.9974, 0.0145], ["N", 0.666, 0.1657, 0.0145], ["N", 0.8315, 0.4981, 0.0149], ["N", 0.0007, 0.8362, 0.0139], ["N", 0.997, 0.3319, 0.0145], ["Ga", 0.1667, 0.668, 0.0565], ["Ga", 0.3336, 0.9995, 0.0561], ["Ga", 0.1669, 0.1645, 0.0572], ["Ga", 0.3351, 0.5024, 0.0575], ["Ga", 0.5, 0.8342, 0.0563], ["Ga", 0.4998, 0.3328, 0.0568], ["Ga", 0.6648, 0.6672, 0.058], ["Ga", 0.8324, 0.9996, 0.0568], ["Ga", 0.666, 0.1659, 0.0568], ["Ga", 0.8326, 0.4975, 0.058], ["Ga", 0.003, 0.8358, 0.0575], ["Ga", 0.9976, 0.3326, 0.0578], ["N", 0.0, 0.5, 0.071], ["N", 0.1667, 0.8333, 0.071], ["N", 0.0, 0.0, 0.071], ["N", 0.1667, 0.3333, 0.071], ["N", 0.3333, 0.6667, 0.071], ["N", 0.3333, 0.1667, 0.071], ["N", 0.5, 0.5, 0.071], ["N", 0.6667, 0.8333, 0.071], ["N", 0.5, 0.0, 0.071], ["N", 0.6667, 0.3333, 0.071], ["N", 0.8333, 0.6667, 0.071], ["N", 0.8333, 0.1667, 0.071], ["Ga", 0.0, 0.5, 0.1139], ["Ga", 0.1667, 0.8333, 0.1139], ["Ga", 0.0, 0.0, 0.1139], ["Ga", 0.1667, 0.3333, 0.1139], ["Ga", 0.3333, 0.6667, 0.1139], ["Ga", 0.3333, 0.1667, 0.1139], ["Ga", 0.5, 0.5, 0.1139], ["Ga", 0.6667, 0.8333, 0.1139], ["Ga", 0.5, 0.0, 0.1139], ["Ga", 0.6667, 0.3333, 0.1139], ["Ga", 0.8333, 0.6667, 0.1139], ["Ga", 0.8333, 0.1667, 0.1139], ["N", 0.1667, 0.6667, 0.1279], ["N", 0.3333, 1.0, 0.1279], ["N", 0.1667, 0.1667, 0.1279], ["N", 0.3333, 0.5, 0.1279], ["N", 0.5, 0.8333, 0.1279], ["N", 0.5, 0.3333, 0.1279], ["N", 0.6667, 0.6667, 0.1279], ["N", 0.8333, 1.0, 0.1279], ["N", 0.6667, 0.1667, 0.1279], ["N", 0.8333, 0.5, 0.1279], ["N", 0.0, 0.8333, 0.1279], ["N", 1.0, 0.3333, 0.1279], ["Ga", 0.1667, 0.6667, 0.1708], ["Ga", 0.3333, 1.0, 0.1708], ["Ga", 0.1667, 0.1667, 0.1708], ["Ga", 0.3333, 0.5, 0.1708], ["Ga", 0.5, 0.8333, 0.1708], ["Ga", 0.5, 0.3333, 0.1708], ["Ga", 0.6667, 0.6667, 0.1708], ["Ga", 0.8333, 1.0, 0.1708], ["Ga", 0.6667, 0.1667, 0.1708], ["Ga", 0.8333, 0.5, 0.1708], ["Ga", 0.0, 0.8333, 0.1708], ["Ga", 1.0, 0.3333, 0.1708], ["N", 0.0, 0.5, 0.1849], ["N", 0.1667, 0.8333, 0.1849], ["N", 0.0, 0.0, 0.1849], ["N", 0.1667, 0.3333, 0.1849], ["N", 0.3333, 0.6667, 0.1849], ["N", 0.3333, 0.1667, 0.1849], ["N", 0.5, 0.5, 0.1849], ["N", 0.6667, 0.8333, 0.1849], ["N", 0.5, 0.0, 0.1849], ["N", 0.6667, 0.3333, 0.1849], ["N", 0.8333, 0.6667, 0.1849], ["N", 0.8333, 0.1667, 0.1849], ["Ga", 0.0, 0.5, 0.2278], ["Ga", 0.1667, 0.8333, 0.2278], ["Ga", 0.0, 0.0, 0.2278], ["Ga", 0.1667, 0.3333, 0.2278], ["Ga", 0.3333, 0.6667, 0.2278], ["Ga", 0.3333, 0.1667, 0.2278], ["Ga", 0.5, 0.5, 0.2278], ["Ga", 0.6667, 0.8333, 0.2278], ["Ga", 0.5, 0.0, 0.2278], ["Ga", 0.6667, 0.3333, 0.2278], ["Ga", 0.8333, 0.6667, 0.2278], ["Ga", 0.8333, 0.1667, 0.2278], ["N", 0.1667, 0.6667, 0.2418], ["N", 0.3333, 1.0, 0.2418], ["N", 0.1667, 0.1667, 0.2418], ["N", 0.3333, 0.5, 0.2418], ["N", 0.5, 0.8333, 0.2418], ["N", 0.5, 0.3333, 0.2418], ["N", 0.6667, 0.6667, 0.2418], ["N", 0.8333, 1.0, 0.2418], ["N", 0.6667, 0.1667, 0.2418], ["N", 0.8333, 0.5, 0.2418], ["N", 0.0, 0.8333, 0.2418], ["N", 1.0, 0.3333, 0.2418], ["H", 0.3333, 1.0, 0.2642], ["H", 0.1667, 0.1667, 0.2642], ["H", 0.3333, 0.5, 0.2642], ["H", 0.5, 0.8333, 0.2642], ["H", 0.6667, 0.6667, 0.2642], ["H", 0.6667, 0.1667, 0.2642], ["H", 0.8333, 0.5, 0.2642], ["H", 0.0, 0.8333, 0.2642], ["H", 1.0, 0.3333, 0.2642], ["O", 0.1378, 0.7041, 0.8841], ["Ho", 0.1404, 0.0239, 0.9319], ["Zr", 0.2049, 0.5933, 0.8624], ["O", 0.5317, 0.7831, 0.7144], ["Ho", 0.4723, 0.6571, 0.934], ["O", 0.9039, 0.7206, 0.8349], ["O", 0.3275, 0.247, 0.8917], ["Ho", 0.5466, 0.4338, 0.7472], ["O", 0.696, 0.8951, 0.6544], ["O", 0.0154, 0.486, 0.6562], ["O", 0.5798, 0.8356, 0.9027], ["O", 0.2267, 0.1558, 0.711], ["Ho", 0.6879, 0.9599, 0.7413], ["Zr", 0.5503, 0.1481, 0.6832], ["Ho", 0.5469, 0.3826, 0.8697], ["N", 0.8796, 0.1698, 0.8337], ["O", 0.0192, 0.4901, 0.8379], ["Ho", 0.5351, 0.9719, 0.876], ["O", 0.5491, 0.5427, 0.8373], ["N", 0.5402, 0.5044, 0.6609], ["O", 0.7193, 0.8706, 0.8314], ["O", 0.293, 0.5608, 0.8992], ["Ho", 0.0931, 0.1963, 0.7438], ["Ho", 0.1807, 0.3254, 0.8902], ["O", 0.9715, 0.4559, 0.7751], ["O", 0.2028, 0.3438, 0.7781], ["O", 0.7129, 0.3656, 0.8391], ["Ho", 0.2977, 0.0501, 0.7433], ["N", 0.2082, 0.3245, 0.6578], ["O", 0.0924, 0.8342, 0.7156], ["O", 0.7022, 0.6193, 0.7201], ["Ho", 0.5999, 0.7135, 0.8675], ["N", 0.6777, 0.4523, 0.7854], ["O", 0.8376, 0.1601, 0.9597], ["O", 0.6666, 0.1688, 0.7736], ["Ho", 0.1571, 0.9952, 0.6771], ["O", 0.8211, 0.8145, 0.8854], ["O", 0.9957, 0.4914, 0.9608], ["O", 0.7364, 0.1267, 0.8984], ["Zr", 0.3737, 0.8437, 0.8063], ["Ho", 0.8794, 0.5344, 0.8091], ["O", 0.6601, 0.8188, 0.9592], ["N", 0.5547, 0.0415, 0.8274], ["O", 0.2574, 0.8849, 0.7745], ["O", 0.7023, 0.1258, 0.7057], ["O", 0.3441, 0.4502, 0.717], ["Ho", 0.8384, 0.2999, 0.8645], ["Ho", 0.6902, 0.5194, 0.9339], ["O", 0.6817, 0.3049, 0.6548], ["Ho", 0.1622, 0.4596, 0.685], ["O", 0.8448, 0.9461, 0.7106], ["Ho", 0.0893, 0.9016, 0.8027], ["Ho", 0.6943, 0.6833, 0.8006], ["O", 0.4149, 0.0469, 0.8974], ["O", 0.31, 0.6646, 0.9593], ["O", 0.9034, 0.6198, 0.9156], ["Zr", 0.7175, 0.0386, 0.8065], ["Ho", 0.0369, 0.667, 0.6811], ["O", 0.5063, 0.0224, 0.9585], ["Ho", 0.0429, 0.3439, 0.8051], ["Ho", 0.8999, 0.8114, 0.7383], ["N", 0.8631, 0.6881, 0.662], ["Ho", 0.1031, 0.6659, 0.7528], ["O", 0.5117, 0.9991, 0.6538], ["Ho", 0.1357, 0.6581, 0.9321], ["Ho", 0.391, 0.8188, 0.6842], ["O", 0.9722, 0.9886, 0.959], ["Ho", 0.6561, 0.7216, 0.6825], ["Ho", 0.9263, 0.0134, 0.8579], ["O", 0.5171, 0.5164, 0.9604], ["O", 0.997, 0.2736, 0.7103], ["Zr", 0.3659, 0.3376, 0.6816], ["O", 0.8933, 0.1579, 0.7678], ["O", 0.2256, 0.6505, 0.7154], ["O", 0.3919, 0.9977, 0.707], ["O", 0.0116, 0.4013, 0.8972], ["O", 0.1509, 0.8409, 0.9563], ["O", 0.003, 0.0238, 0.6541], ["Ho", 0.8418, 0.3068, 0.7404], ["O", 0.9509, 0.7124, 0.7761], ["O", 0.3625, 0.1626, 0.6573], ["Zr", 0.5767, 0.25, 0.8015], ["O", 0.2581, 0.6506, 0.7843], ["O", 0.1015, 0.9281, 0.8892], ["O", 0.5337, 0.8671, 0.7781], ["O", 0.3948, 0.7465, 0.8469], ["Zr", 0.9597, 0.738, 0.8793], ["Ho", 0.2816, 0.0616, 0.8606], ["N", 0.665, 0.3323, 0.9589], ["O", 0.0885, 0.0095, 0.7618], ["O", 0.5697, 0.5536, 0.9003], ["O", 0.4155, 0.2315, 0.7729], ["O", 0.2395, 0.8829, 0.8318], ["O", 0.0105, 0.1164, 0.9024], ["O", 0.2027, 0.8393, 0.6556], ["O", 0.4257, 0.2429, 0.8326], ["O", 0.904, 0.5084, 0.7157], ["O", 0.4929, 0.5578, 0.7774], ["Ho", 0.7964, 0.9897, 0.9288], ["O", 0.3303, 0.6455, 0.6561], ["Ho", 0.3636, 0.3845, 0.8104], ["Ho", 0.7233, 0.4814, 0.6837], ["Ho", 0.8722, 0.0907, 0.6774], ["O", 0.3336, 0.163, 0.9576], ["O", 0.7707, 0.8507, 0.7694], ["O", 0.2152, 0.4071, 0.844], ["Zr", 0.4991, 0.1669, 0.9355], ["Ho", 0.3852, 0.6302, 0.749], ["Ho", 0.8437, 0.3229, 0.9329], ["O", 0.5393, 0.3047, 0.708], ["O", 0.6581, 0.3359, 0.9035], ["O", 0.1091, 0.0613, 0.834]]}, "structure_after_r2scan": {"lattice_angstrom": [[9.567, 5.524, 0.0], [-9.567, 5.524, 0.0], [0.0, 0.0, 45.606]], "sites_fractional": [["Ga", 0.0058, 0.5015, 0.6162], ["Ga", 0.1727, 0.8327, 0.6154], ["Ga", 0.0051, 0.0033, 0.6151], ["Ga", 0.1757, 0.333, 0.618], ["Ga", 0.3401, 0.6636, 0.6174], ["Ga", 0.3402, 0.1681, 0.6157], ["Ga", 0.5066, 0.5013, 0.618], ["Ga", 0.673, 0.8401, 0.6168], ["Ga", 0.5017, 0.9972, 0.6152], ["Ga", 0.6717, 0.3353, 0.6155], ["Ga", 0.8398, 0.6723, 0.6193], ["Ga", 0.8377, 0.1702, 0.6053], ["N", 0.1739, 0.6668, 0.6019], ["N", 0.3377, 0.0008, 0.6012], ["N", 0.1731, 0.1675, 0.6012], ["N", 0.3389, 0.4997, 0.6018], ["N", 0.5037, 0.8329, 0.6017], ["N", 0.5054, 0.3343, 0.6014], ["N", 0.6726, 0.6723, 0.6027], ["N", 0.8383, 0.0023, 0.6003], ["N", 0.6677, 0.1661, 0.6007], ["N", 0.8387, 0.5017, 0.6021], ["N", 0.0066, 0.8366, 0.6019], ["N", 0.008, 0.3358, 0.6014], ["Ga", 0.1686, 0.6673, 0.559], ["Ga", 0.3331, 0.0002, 0.5586], ["Ga", 0.168, 0.1673, 0.5588], ["Ga", 0.3349, 0.5004, 0.5594], ["Ga", 0.5, 0.8323, 0.559], ["Ga", 0.5001, 0.3341, 0.5589], ["Ga", 0.6674, 0.6667, 0.5598], ["Ga", 0.8335, 0.9971, 0.5572], ["Ga", 0.6639, 0.1667, 0.5573], ["Ga", 0.8342, 0.5012, 0.5593], ["Ga", 0.0004, 0.8328, 0.5591], ["Ga", 0.0046, 0.3371, 0.5577], ["N", 0.0, 0.5, 0.5442], ["N", 0.1667, 0.8333, 0.5442], ["N", 0.0, 0.0, 0.5442], ["N", 0.1667, 0.3333, 0.5442], ["N", 0.3333, 0.6667, 0.5442], ["N", 0.3333, 0.1667, 0.5442], ["N", 0.5, 0.5, 0.5442], ["N", 0.6667, 0.8333, 0.5442], ["N", 0.5, 0.0, 0.5442], ["N", 0.6667, 0.3333, 0.5442], ["N", 0.8333, 0.6667, 0.5442], ["N", 0.8333, 0.1667, 0.5442], ["Ga", 0.0, 0.5, 0.5013], ["Ga", 0.1667, 0.8333, 0.5013], ["Ga", 0.0, 0.0, 0.5013], ["Ga", 0.1667, 0.3333, 0.5013], ["Ga", 0.3333, 0.6667, 0.5013], ["Ga", 0.3333, 0.1667, 0.5013], ["Ga", 0.5, 0.5, 0.5013], ["Ga", 0.6667, 0.8333, 0.5013], ["Ga", 0.5, 0.0, 0.5013], ["Ga", 0.6667, 0.3333, 0.5013], ["Ga", 0.8333, 0.6667, 0.5013], ["Ga", 0.8333, 0.1667, 0.5013], ["N", 0.1667, 0.6667, 0.4873], ["N", 0.3333, 1.0, 0.4873], ["N", 0.1667, 0.1667, 0.4873], ["N", 0.3333, 0.5, 0.4873], ["N", 0.5, 0.8333, 0.4873], ["N", 0.5, 0.3333, 0.4873], ["N", 0.6667, 0.6667, 0.4873], ["N", 0.8333, 1.0, 0.4873], ["N", 0.6667, 0.1667, 0.4873], ["N", 0.8333, 0.5, 0.4873], ["N", 0.0, 0.8333, 0.4873], ["N", 1.0, 0.3333, 0.4873], ["Ga", 0.1667, 0.6667, 0.4444], ["Ga", 0.3333, 1.0, 0.4444], ["Ga", 0.1667, 0.1667, 0.4444], ["Ga", 0.3333, 0.5, 0.4444], ["Ga", 0.5, 0.8333, 0.4444], ["Ga", 0.5, 0.3333, 0.4444], ["Ga", 0.6667, 0.6667, 0.4444], ["Ga", 0.8333, 1.0, 0.4444], ["Ga", 0.6667, 0.1667, 0.4444], ["Ga", 0.8333, 0.5, 0.4444], ["Ga", 0.0, 0.8333, 0.4444], ["Ga", 1.0, 0.3333, 0.4444], ["N", 0.0, 0.5, 0.4303], ["N", 0.1667, 0.8333, 0.4303], ["N", 0.0, 0.0, 0.4303], ["N", 0.1667, 0.3333, 0.4303], ["N", 0.3333, 0.6667, 0.4303], ["N", 0.3333, 0.1667, 0.4303], ["N", 0.5, 0.5, 0.4303], ["N", 0.6667, 0.8333, 0.4303], ["N", 0.5, 0.0, 0.4303], ["N", 0.6667, 0.3333, 0.4303], ["N", 0.8333, 0.6667, 0.4303], ["N", 0.8333, 0.1667, 0.4303], ["Ga", 0.0, 0.5, 0.3874], ["Ga", 0.1667, 0.8333, 0.3874], ["Ga", 0.0, 0.0, 0.3874], ["Ga", 0.1667, 0.3333, 0.3874], ["Ga", 0.3333, 0.6667, 0.3874], ["Ga", 0.3333, 0.1667, 0.3874], ["Ga", 0.5, 0.5, 0.3874], ["Ga", 0.6667, 0.8333, 0.3874], ["Ga", 0.5, 0.0, 0.3874], ["Ga", 0.6667, 0.3333, 0.3874], ["Ga", 0.8333, 0.6667, 0.3874], ["Ga", 0.8333, 0.1667, 0.3874], ["N", 0.1667, 0.6667, 0.3734], ["N", 0.3333, 1.0, 0.3734], ["N", 0.1667, 0.1667, 0.3734], ["N", 0.3333, 0.5, 0.3734], ["N", 0.5, 0.8333, 0.3734], ["N", 0.5, 0.3333, 0.3734], ["N", 0.6667, 0.6667, 0.3734], ["N", 0.8333, 1.0, 0.3734], ["N", 0.6667, 0.1667, 0.3734], ["N", 0.8333, 0.5, 0.3734], ["N", 0.0, 0.8333, 0.3734], ["N", 1.0, 0.3333, 0.3734], ["H", 0.3333, 1.0, 0.351], ["H", 0.1667, 0.1667, 0.351], ["H", 0.3333, 0.5, 0.351], ["H", 0.5, 0.8333, 0.351], ["H", 0.6667, 0.6667, 0.351], ["H", 0.6667, 0.1667, 0.351], ["H", 0.8333, 0.5, 0.351], ["H", 0.0, 0.8333, 0.351], ["H", 1.0, 0.3333, 0.351], ["Ga", 0.9994, 0.5004, 0.0003], ["Ga", 0.1659, 0.8352, 0.9964], ["Ga", 0.9904, 0.9973, 0.9969], ["Ga", 0.1651, 0.3328, 0.007], ["Ga", 0.3272, 0.669, 0.9988], ["Ga", 0.3367, 0.1664, 0.998], ["Ga", 0.4987, 0.4977, 0.999], ["Ga", 0.6629, 0.8304, 0.9976], ["Ga", 0.5008, 0.0001, 0.9982], ["Ga", 0.6634, 0.3293, 0.9979], ["Ga", 0.8333, 0.6669, 0.0079], ["Ga", 0.8288, 0.1611, 0.999], ["N", 0.1626, 0.6695, 0.0139], ["N", 0.3315, 0.9985, 0.0129], ["N", 0.165, 0.1633, 0.0122], ["N", 0.3323, 0.502, 0.0137], ["N", 0.4975, 0.8315, 0.0131], ["N", 0.4975, 0.3321, 0.0138], ["N", 0.6646, 0.6657, 0.0143], ["N", 0.8286, 0.9959, 0.0137], ["N", 0.6664, 0.1657, 0.0141], ["N", 0.8312, 0.4979, 0.0144], ["N", 0.0007, 0.8366, 0.0133], ["N", 0.9968, 0.331, 0.0143], ["Ga", 0.1666, 0.6681, 0.0563], ["Ga", 0.3336, 0.9995, 0.0557], ["Ga", 0.1669, 0.1641, 0.0566], ["Ga", 0.335, 0.5024, 0.0571], ["Ga", 0.5001, 0.8341, 0.0559], ["Ga", 0.4998, 0.3328, 0.0562], ["Ga", 0.6648, 0.6672, 0.0574], ["Ga", 0.8323, 0.9992, 0.0561], ["Ga", 0.6661, 0.166, 0.0563], ["Ga", 0.8324, 0.4975, 0.0575], ["Ga", 0.0029, 0.836, 0.0569], ["Ga", 0.9975, 0.3325, 0.0575], ["N", 0.0, 0.5, 0.071], ["N", 0.1667, 0.8333, 0.071], ["N", 0.0, 0.0, 0.071], ["N", 0.1667, 0.3333, 0.071], ["N", 0.3333, 0.6667, 0.071], ["N", 0.3333, 0.1667, 0.071], ["N", 0.5, 0.5, 0.071], ["N", 0.6667, 0.8333, 0.071], ["N", 0.5, 0.0, 0.071], ["N", 0.6667, 0.3333, 0.071], ["N", 0.8333, 0.6667, 0.071], ["N", 0.8333, 0.1667, 0.071], ["Ga", 0.0, 0.5, 0.1139], ["Ga", 0.1667, 0.8333, 0.1139], ["Ga", 0.0, 0.0, 0.1139], ["Ga", 0.1667, 0.3333, 0.1139], ["Ga", 0.3333, 0.6667, 0.1139], ["Ga", 0.3333, 0.1667, 0.1139], ["Ga", 0.5, 0.5, 0.1139], ["Ga", 0.6667, 0.8333, 0.1139], ["Ga", 0.5, 0.0, 0.1139], ["Ga", 0.6667, 0.3333, 0.1139], ["Ga", 0.8333, 0.6667, 0.1139], ["Ga", 0.8333, 0.1667, 0.1139], ["N", 0.1667, 0.6667, 0.1279], ["N", 0.3333, 1.0, 0.1279], ["N", 0.1667, 0.1667, 0.1279], ["N", 0.3333, 0.5, 0.1279], ["N", 0.5, 0.8333, 0.1279], ["N", 0.5, 0.3333, 0.1279], ["N", 0.6667, 0.6667, 0.1279], ["N", 0.8333, 1.0, 0.1279], ["N", 0.6667, 0.1667, 0.1279], ["N", 0.8333, 0.5, 0.1279], ["N", 0.0, 0.8333, 0.1279], ["N", 1.0, 0.3333, 0.1279], ["Ga", 0.1667, 0.6667, 0.1708], ["Ga", 0.3333, 1.0, 0.1708], ["Ga", 0.1667, 0.1667, 0.1708], ["Ga", 0.3333, 0.5, 0.1708], ["Ga", 0.5, 0.8333, 0.1708], ["Ga", 0.5, 0.3333, 0.1708], ["Ga", 0.6667, 0.6667, 0.1708], ["Ga", 0.8333, 1.0, 0.1708], ["Ga", 0.6667, 0.1667, 0.1708], ["Ga", 0.8333, 0.5, 0.1708], ["Ga", 0.0, 0.8333, 0.1708], ["Ga", 1.0, 0.3333, 0.1708], ["N", 0.0, 0.5, 0.1849], ["N", 0.1667, 0.8333, 0.1849], ["N", 0.0, 0.0, 0.1849], ["N", 0.1667, 0.3333, 0.1849], ["N", 0.3333, 0.6667, 0.1849], ["N", 0.3333, 0.1667, 0.1849], ["N", 0.5, 0.5, 0.1849], ["N", 0.6667, 0.8333, 0.1849], ["N", 0.5, 0.0, 0.1849], ["N", 0.6667, 0.3333, 0.1849], ["N", 0.8333, 0.6667, 0.1849], ["N", 0.8333, 0.1667, 0.1849], ["Ga", 0.0, 0.5, 0.2278], ["Ga", 0.1667, 0.8333, 0.2278], ["Ga", 0.0, 0.0, 0.2278], ["Ga", 0.1667, 0.3333, 0.2278], ["Ga", 0.3333, 0.6667, 0.2278], ["Ga", 0.3333, 0.1667, 0.2278], ["Ga", 0.5, 0.5, 0.2278], ["Ga", 0.6667, 0.8333, 0.2278], ["Ga", 0.5, 0.0, 0.2278], ["Ga", 0.6667, 0.3333, 0.2278], ["Ga", 0.8333, 0.6667, 0.2278], ["Ga", 0.8333, 0.1667, 0.2278], ["N", 0.1667, 0.6667, 0.2418], ["N", 0.3333, 1.0, 0.2418], ["N", 0.1667, 0.1667, 0.2418], ["N", 0.3333, 0.5, 0.2418], ["N", 0.5, 0.8333, 0.2418], ["N", 0.5, 0.3333, 0.2418], ["N", 0.6667, 0.6667, 0.2418], ["N", 0.8333, 1.0, 0.2418], ["N", 0.6667, 0.1667, 0.2418], ["N", 0.8333, 0.5, 0.2418], ["N", 0.0, 0.8333, 0.2418], ["N", 1.0, 0.3333, 0.2418], ["H", 0.3333, 1.0, 0.2642], ["H", 0.1667, 0.1667, 0.2642], ["H", 0.3333, 0.5, 0.2642], ["H", 0.5, 0.8333, 0.2642], ["H", 0.6667, 0.6667, 0.2642], ["H", 0.6667, 0.1667, 0.2642], ["H", 0.8333, 0.5, 0.2642], ["H", 0.0, 0.8333, 0.2642], ["H", 1.0, 0.3333, 0.2642], ["O", 0.1159, 0.7085, 0.885], ["Ho", 0.1497, 0.0166, 0.9318], ["Zr", 0.1728, 0.5909, 0.8626], ["O", 0.5045, 0.8009, 0.7154], ["Ho", 0.4615, 0.6561, 0.9328], ["O", 0.8766, 0.7198, 0.8356], ["O", 0.2985, 0.2482, 0.8894], ["Ho", 0.5152, 0.4373, 0.7458], ["O", 0.6923, 0.8839, 0.6567], ["O", 0.0302, 0.4996, 0.6561], ["O", 0.5592, 0.8365, 0.9022], ["O", 0.2017, 0.159, 0.7118], ["Ho", 0.6705, 0.9641, 0.7426], ["Zr", 0.539, 0.1546, 0.6845], ["Ho", 0.5135, 0.3848, 0.8684], ["N", 0.8446, 0.1727, 0.8352], ["O", 0.9864, 0.4901, 0.8384], ["Ho", 0.4996, 0.9637, 0.8763], ["O", 0.5142, 0.5438, 0.837], ["N", 0.516, 0.4911, 0.6591], ["O", 0.6934, 0.8729, 0.8302], ["O", 0.2643, 0.5617, 0.9003], ["Ho", 0.0443, 0.1733, 0.7452], ["Ho", 0.1528, 0.3249, 0.8891], ["O", 0.9434, 0.4558, 0.7757], ["O", 0.16, 0.3273, 0.7785], ["O", 0.6825, 0.3693, 0.8385], ["Ho", 0.2685, 0.0513, 0.7445], ["N", 0.1853, 0.3232, 0.6586], ["O", 0.0709, 0.8302, 0.7158], ["O", 0.6665, 0.6238, 0.7169], ["Ho", 0.5836, 0.7195, 0.8666], ["N", 0.648, 0.4611, 0.7848], ["O", 0.8396, 0.1576, 0.9592], ["O", 0.6403, 0.1771, 0.7749], ["Ho", 0.1474, 0.991, 0.6792], ["O", 0.7999, 0.8242, 0.8853], ["O", 0.994, 0.4893, 0.9607], ["O", 0.6926, 0.1297, 0.9023], ["Zr", 0.3436, 0.8449, 0.8072], ["Ho", 0.8501, 0.5357, 0.809], ["O", 0.6549, 0.8155, 0.9579], ["N", 0.5176, 0.0398, 0.8287], ["O", 0.2287, 0.8844, 0.775], ["O", 0.6836, 0.1287, 0.7076], ["O", 0.3512, 0.4785, 0.7134], ["Ho", 0.8021, 0.3035, 0.8656], ["Ho", 0.6704, 0.5107, 0.9315], ["O", 0.6684, 0.3101, 0.6558], ["Ho", 0.1473, 0.4564, 0.6883], ["O", 0.8555, 0.9787, 0.7164], ["Ho", 0.0568, 0.8944, 0.8025], ["Ho", 0.6577, 0.6769, 0.7998], ["O", 0.381, 0.0399, 0.8983], ["O", 0.3023, 0.6616, 0.9593], ["O", 0.8834, 0.6308, 0.9167], ["Zr", 0.6832, 0.0452, 0.8078], ["Ho", 0.0151, 0.6576, 0.6821], ["O", 0.5085, 0.0158, 0.9584], ["Ho", 0.0099, 0.3422, 0.8059], ["Ho", 0.8687, 0.8005, 0.7367], ["N", 0.8572, 0.6758, 0.6596], ["Ho", 0.0772, 0.6652, 0.7535], ["O", 0.5005, 0.9998, 0.6555], ["Ho", 0.1284, 0.6509, 0.931], ["Ho", 0.357, 0.825, 0.6856], ["O", 0.9806, 0.9949, 0.9571], ["Ho", 0.5668, 0.692, 0.6823], ["Ho", 0.9004, 0.0164, 0.8559], ["O", 0.5063, 0.5149, 0.9597], ["O", 0.9779, 0.2809, 0.7118], ["Zr", 0.3437, 0.332, 0.681], ["O", 0.8547, 0.1493, 0.7692], ["O", 0.2033, 0.6499, 0.7164], ["O", 0.3627, 0.0085, 0.7061], ["O", 0.9871, 0.4081, 0.8963], ["O", 0.1498, 0.8371, 0.9559], ["O", 0.9958, 0.0194, 0.6552], ["Ho", 0.8172, 0.3101, 0.7406], ["O", 0.923, 0.7087, 0.7756], ["O", 0.3444, 0.1607, 0.6572], ["Zr", 0.5484, 0.26, 0.8008], ["O", 0.2321, 0.6522, 0.7845], ["O", 0.0794, 0.9374, 0.8888], ["O", 0.5076, 0.87, 0.7784], ["O", 0.3644, 0.7474, 0.8477], ["Zr", 0.9389, 0.7452, 0.8799], ["Ho", 0.2555, 0.0641, 0.8589], ["N", 0.665, 0.3311, 0.9574], ["O", 0.0579, 0.998, 0.7618], ["O", 0.5502, 0.5577, 0.8994], ["O", 0.3884, 0.2373, 0.7718], ["O", 0.2053, 0.8782, 0.8322], ["O", 0.9717, 0.1239, 0.8987], ["O", 0.189, 0.833, 0.6566], ["O", 0.3942, 0.2459, 0.8314], ["O", 0.8767, 0.5108, 0.7165], ["O", 0.4561, 0.5534, 0.7771], ["Ho", 0.7806, 0.9857, 0.9263], ["O", 0.363, 0.6662, 0.6583], ["Ho", 0.328, 0.3829, 0.8094], ["Ho", 0.6988, 0.4925, 0.6832], ["Ho", 0.863, 0.0816, 0.6785], ["O", 0.3421, 0.158, 0.957], ["O", 0.7304, 0.8282, 0.766], ["O", 0.1834, 0.4061, 0.8436], ["Zr", 0.507, 0.1587, 0.9335], ["Ho", 0.3708, 0.6517, 0.7503], ["Ho", 0.8428, 0.32, 0.9338], ["O", 0.5221, 0.3087, 0.7083], ["O", 0.631, 0.3393, 0.9012], ["O", 0.0828, 0.0598, 0.8329]]}, "definitions": "The barrier for holes is the channel's valence edge less the insulator's, and that for electrons is the insulator's conduction edge less the channel's. By our own rule, the glass's valence edge passes over one filled level for every 20 anions, which in oxides usually puts it 0.2 to 0.7 eV under the highest, and with nitrogen can put it further. Its conduction edge passes over up to as many empty levels that are spread over fewer than ten atoms.", "notes_on_the_results": {"known_limit": "Against 12 measured cases on GaN and SiC, ten of this method's conduction edges were within about 0.8 eV, as often high as low. MgO's was about 3 eV too low, and that of an oxide of Al and Ti 1.5 eV too high. So a change in the barrier for electrons between insulators was no better than predicting none. Where our DFT code holds a lanthanide's 4f shell in the core, it uses pslibrary's PAW files with an added f projector. That projector was set by agreement with VASP, so a repeat in VASP isn't wholly independent. "}, "run_times": ["r²SCAN and HSE06 on the channel's crystal in our DFT code (4 atoms): 11 s on 16 vCPUs (Intel Xeon).", "melt, quench and vibrations of the glass with PET-MAD, 6 runs (101 atoms): 1,975 to 2,127 s each on 4 vCPUs (AMD EPYC).", "r²SCAN relaxation of the glass in our DFT code, 6 runs (101 atoms): 141 to 811 s each on 16 vCPUs (AMD EPYC, Intel Xeon).", "levels of the glass in our DFT code, once with HSE06 and twice with dielectric-dependent PBE0, 6 runs (101 atoms): 231 to 613 s each on 16 vCPUs (AMD EPYC, Intel Xeon).", "melt and quench of the insulator on the channel with PET-MAD, 10 runs (280 atoms): 1,167 to 1,548 s each on 16 vCPUs (AMD EPYC, Intel Xeon).", "r²SCAN relaxation of the stack in our DFT code, 10 runs (370 atoms): 350 to 778 s each on 16 vCPUs (AMD EPYC, Intel Xeon)."]}